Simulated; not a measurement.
{"material": "amorphous SiO₂/largely crystalline HfO₂ with an oxide layer of Nd, at 3.6×10¹⁴ cations/cm²", "family": "thinner and thicker dipole layers between amorphous silica and largely crystalline hafnia", "design": {"dopant": "Nd", "codopant": null, "share": 50, "cations": 4}, "added_cations_1e14_per_cm2": {"Nd": 3.63}, "method": "Learned potentials made this structure. NEP89 quenched the two films, and PET-MAD relaxed them, and then, with every mass set to 25 u, melted the middle of the stack at 5000 K, held it at 3200 K for 4.5 ps, cooled it to 1400 K in 9 ps and then to 100 K, and relaxed it. r²SCAN in our DFT code at 500 eV (PAW, Γ point, dipole correction) then relaxed it for up to 12 steps, towards 0.12 eV/Å. Atoms tagged 0 stayed where the potentials put them, and those tagged 2 moved as one body. The undoped stacks' and crystalline oxides' values were calculated beforehand in our DFT code, with the same PAW files. A threshold shift is the vacuum step of a blank, which is the same stack with a layer of HfO₂, less this stack's. The learned potential is poor for open 4f shells, so it melted La in place of Nd, and only the DFT relaxation tells the two apart. There Nd is trivalent, with its 4f electrons held in the core, so their levels are left out of the gap. The blank's layer has as many cations as this one. What HSE06 adds to the blank is taken from a blank with eight. No cell was tested for whether bonds still join the silica to the hafnia.", "check_against_measurements": "At this dose the method failed its check. With La, Al and Y, mean shifts from the blank were 0.165 V off, where predicting no shift gives 0.166, though the three came out in the measured order. From the stack with no layer, which wasn't the check's zero, they were 0.05 V off. The measured values were interpolated or scaled from other doses, and the other elements and quantities are unchecked at this one. No measured shift was compared for Nd.", "limits": "There is no silicon channel, gate metal or fixed charge, and the layer was put at the interface by hand. The potentials have no explicit long-range electrostatics. PET-MAD's energies favour large dipoles more than r²SCAN's do, so it probably exaggerates differences between layers. The slab's free faces can set its gap. The melt's height is fixed by an assumed volume for each oxide, which the added thickness mostly repeats.", "note": "This is one small glass. Its step scatters from glass to glass by 0.6 to 1.2 V, depending on the layer, so only the mean of many is a prediction. A state's shares are as our DFT code divides it among the atoms, and another division would give other shares.", "caution": "Some of these results are doubtful; see the notes after them.", "zero_of_the_shifts": "The blank only adds HfO₂ to HfO₂, which should shift nothing, yet its vacuum step lies 0.21 ± 0.05 V from that of the stack with no layer, for an unknown cause. So the zero of these shifts is unsure by about that much, and those from the blank were mostly more negative than the measured ones.", "threshold_shift_of_all_cells_V": {"mean": -0.3, "standard_error": 0.073, "cells": 127, "mean_from_the_stack_with_no_layer": -0.086}, "r2SCAN": {"vacuum_step_hafnia_less_silica_eV": -2.082, "slab_gap_eV": 3.587, "highest_filled_state_shares": {"O": 0.95, "Si": 0.04, "Hf": 0.0, "Nd": 0.01}, "lowest_empty_state_shares": {"O": 0.4, "Si": 0.0, "Hf": 0.59, "Nd": 0.01}, "threshold_shift_V": 0.197, "largest_force_left_eV_per_angstrom": 0.099, "dopants": {"Nd": {"effective_coordination_number": 5.88, "oxygen_bond_angstrom": 2.407, "share_of_its_oxygens_on_Si": 0.58, "share_of_its_oxygens_on_Hf": 0.62}}, "Si_O_Si_bridges": 41, "oxygens_on_one_Si": 14, "O_O_bonds": 0}, "structure_from_the_learned_potentials": {"cell_angstrom": [10.5, 10.5, 29.0], "elements": "O O Si O Si Si Si O O O O Si O O O O O O O Si O Si O Si O Si Si O O Si O Si O O O O O Si O O Si O Si Si O O Si O O O O Si Si O O O Si O Si O O O O O O O O Si O Si Si O Hf O O Hf O Hf O O Hf O Hf O O O O O Hf Hf O O Hf O O O O Hf O O Hf O O O O O O O Hf Hf O O O O Hf O Hf O Hf Hf O O Hf Hf Hf O O Hf O O Hf O Hf O O O O Hf O Hf O O O O Nd Nd O O O O O O Nd Nd", "tags": "0111000110110110100101010110110110111100010001011111101100011000100111012211111112222121122112112121121111221221212222211222112122222111221121211111111111", "positions_angstrom": [[1.367, 3.552, 9.504], [3.948, 2.566, 13.904], [6.789, 5.017, 10.049], [0.608, 5.005, 11.481], [2.68, 0.043, 7.709], [1.785, 3.06, 8.008], [7.221, 2.867, 6.393], [5.074, 10.312, 13.147], [9.007, 8.489, 11.236], [1.906, 1.447, 7.941], [6.586, 8.673, 11.789], [2.55, 5.784, 15.014], [5.672, 4.278, 9.096], [0.437, 9.084, 15.039], [1.291, 5.341, 15.971], [3.459, 10.0, 9.055], [1.374, 0.922, 14.325], [0.466, 3.497, 7.083], [2.461, 7.602, 9.035], [0.312, 2.043, 13.764], [6.526, 1.433, 5.992], [1.206, 9.859, 13.833], [8.234, 2.994, 7.745], [7.672, 9.49, 11.006], [9.153, 5.465, 7.015], [0.891, 6.123, 12.605], [7.983, 0.932, 13.229], [6.089, 9.77, 7.226], [8.01, 0.422, 11.706], [3.731, 9.928, 12.333], [8.081, 5.749, 9.334], [0.109, 8.777, 11.291], [0.602, 2.597, 12.268], [5.876, 3.805, 6.606], [7.16, 2.32, 13.367], [0.989, 7.489, 11.73], [6.119, 6.06, 11.043], [1.348, 3.603, 11.152], [10.291, 7.312, 8.328], [7.688, 7.738, 7.803], [4.943, 3.433, 7.916], [5.137, 10.229, 15.822], [8.811, 6.591, 8.136], [9.366, 3.856, 6.863], [3.839, 0.305, 6.561], [3.778, 8.753, 11.204], [5.399, 0.698, 6.958], [2.884, 3.481, 11.58], [6.242, 4.581, 13.469], [5.279, 2.691, 11.655], [4.037, 5.313, 15.47], [9.788, 3.076, 16.413], [6.533, 3.446, 12.33], [5.242, 8.067, 9.016], [7.485, 3.912, 11.105], [0.148, 3.069, 15.022], [3.756, 8.474, 9.587], [8.5, 3.417, 5.473], [6.584, 8.789, 8.393], [3.272, 0.902, 11.81], [10.223, 6.408, 13.707], [1.533, 9.385, 7.412], [3.312, 3.668, 7.706], [7.314, 9.8, 9.442], [9.438, 1.236, 13.767], [0.505, 9.265, 9.805], [5.182, 1.82, 8.148], [5.892, 9.794, 14.439], [7.386, 10.412, 14.334], [3.825, 2.375, 12.301], [1.046, 8.33, 8.591], [0.378, 9.884, 12.434], [8.405, 9.622, 21.992], [4.907, 0.557, 23.52], [6.222, 6.696, 17.578], [0.012, 7.134, 15.581], [1.289, 1.587, 19.225], [4.79, 5.36, 18.421], [3.396, 1.41, 17.613], [4.894, 9.413, 19.811], [10.132, 2.77, 19.461], [10.152, 5.49, 21.711], [1.4, 4.371, 21.996], [3.155, 0.234, 21.708], [3.153, 5.481, 21.702], [8.39, 9.344, 19.863], [10.155, 0.239, 21.7], [0.106, 3.763, 17.684], [1.474, 5.345, 18.164], [6.654, 6.957, 23.093], [1.402, 0.556, 23.521], [5.966, 8.168, 14.423], [4.983, 0.197, 18.071], [1.4, 2.998, 23.47], [6.335, 4.171, 17.744], [1.397, 9.308, 19.76], [4.899, 2.999, 23.474], [8.08, 5.747, 17.404], [3.152, 2.955, 21.514], [6.694, 9.359, 17.904], [6.705, 2.806, 19.321], [8.401, 5.81, 23.527], [3.375, 9.245, 17.761], [2.347, 7.385, 15.296], [1.349, 6.811, 19.6], [1.339, 4.104, 19.869], [10.153, 8.212, 21.514], [6.653, 8.211, 21.51], [6.606, 7.994, 19.402], [10.154, 6.96, 23.099], [4.904, 5.808, 23.516], [4.896, 6.857, 19.776], [10.155, 2.963, 21.513], [8.416, 4.054, 19.721], [3.154, 6.954, 23.089], [3.154, 8.207, 21.505], [10.155, 1.706, 23.094], [6.655, 0.238, 21.703], [6.654, 1.704, 23.098], [3.122, 2.577, 19.344], [9.938, 9.352, 17.795], [8.405, 0.556, 23.52], [1.404, 9.621, 21.992], [3.154, 1.704, 23.098], [10.143, 8.008, 19.332], [4.962, 4.074, 19.927], [8.403, 8.251, 23.466], [3.076, 8.058, 19.434], [4.903, 8.249, 23.464], [8.406, 2.998, 23.468], [4.903, 4.366, 21.995], [6.654, 5.486, 21.704], [8.404, 4.373, 21.998], [3.177, 6.596, 17.903], [6.69, 1.421, 17.718], [8.314, 6.868, 19.162], [1.406, 8.25, 23.465], [4.905, 9.62, 21.992], [4.951, 1.602, 19.589], [8.32, 0.112, 18.154], [1.406, 5.809, 23.522], [8.532, 6.825, 15.818], [6.649, 2.959, 21.517], [10.308, 6.579, 17.631], [1.426, 0.151, 17.342], [7.204, 6.818, 12.846], [3.184, 4.081, 18.007], [8.486, 1.516, 19.568], [2.707, 9.365, 13.486], [9.627, 1.554, 17.07], [2.213, 5.602, 13.424], [8.478, 3.997, 16.316], [4.456, 7.846, 16.119], [5.442, 3.338, 15.309]]}, "structure_after_r2SCAN": {"cell_angstrom": [10.5, 10.5, 29.0], "elements": "O O Si O Si Si Si O O O O Si O O O O O O O Si O Si O Si O Si Si O O Si O Si O O O O O Si O O Si O Si Si O O Si O O O O Si Si O O O Si O Si O O O O O O O O Si O Si Si O Hf O O Hf O Hf O O Hf O Hf O O O O O Hf Hf O O Hf O O O O Hf O O Hf O O O O O O O Hf Hf O O O O Hf O Hf O Hf Hf O O Hf Hf Hf O O Hf O O Hf O Hf O O O O Hf O Hf O O O O Nd Nd O O O O O O Nd Nd", "tags": "0111000110110110100101010110110110111100010001011111101100011000100111012211111112222121122112112121121111221221212222211222112122222111221121211111111111", "positions_angstrom": [[1.367, 3.552, 9.504], [3.813, 2.581, 13.858], [6.786, 5.024, 10.043], [0.308, 4.985, 11.272], [2.68, 0.043, 7.709], [1.785, 3.06, 8.008], [7.221, 2.867, 6.393], [5.043, 10.44, 12.918], [8.969, 8.564, 11.258], [1.906, 1.447, 7.941], [6.522, 8.656, 11.768], [2.145, 5.755, 14.794], [5.672, 4.278, 9.096], [0.286, 9.26, 14.95], [0.819, 5.497, 15.732], [3.459, 10.0, 9.055], [1.176, 1.083, 14.295], [0.466, 3.497, 7.083], [2.461, 7.602, 9.035], [0.069, 2.122, 13.638], [6.526, 1.433, 5.992], [1.133, 10.012, 13.775], [8.234, 2.994, 7.745], [7.604, 9.492, 11.013], [9.153, 5.465, 7.015], [0.562, 6.07, 12.424], [7.783, 0.958, 13.211], [6.089, 9.77, 7.226], [7.829, 0.45, 11.701], [3.634, 10.046, 12.238], [8.081, 5.749, 9.334], [0.066, 8.798, 11.267], [0.397, 2.59, 12.138], [5.876, 3.805, 6.606], [6.978, 2.359, 13.347], [0.9, 7.475, 11.69], [6.1, 6.05, 11.031], [1.193, 3.628, 11.106], [10.291, 7.312, 8.328], [7.688, 7.738, 7.803], [4.943, 3.433, 7.916], [4.725, 10.367, 15.518], [8.811, 6.591, 8.136], [9.366, 3.856, 6.863], [3.839, 0.305, 6.561], [3.669, 8.79, 11.206], [5.399, 0.698, 6.958], [2.706, 3.567, 11.619], [6.09, 4.638, 13.387], [5.124, 2.763, 11.587], [3.632, 5.466, 15.39], [9.249, 3.342, 16.042], [6.39, 3.492, 12.264], [5.242, 8.067, 9.016], [7.429, 3.876, 11.09], [-0.244, 3.262, 14.76], [3.756, 8.474, 9.587], [8.5, 3.417, 5.473], [6.584, 8.789, 8.393], [3.101, 0.989, 11.728], [9.8, 6.44, 13.403], [1.533, 9.385, 7.412], [3.312, 3.668, 7.706], [7.314, 9.8, 9.442], [9.269, 1.196, 13.706], [0.505, 9.265, 9.805], [5.182, 1.82, 8.148], [5.669, 9.861, 14.29], [7.181, 10.464, 14.36], [3.679, 2.453, 12.269], [1.046, 8.33, 8.591], [0.41, 9.951, 12.344], [7.818, 9.871, 21.536], [4.32, 0.806, 23.064], [5.68, 6.984, 17.096], [-0.33, 7.277, 15.24], [0.707, 1.873, 18.808], [4.188, 5.622, 17.859], [2.826, 1.658, 17.229], [4.29, 9.648, 19.356], [9.526, 3.0, 19.02], [9.565, 5.738, 21.255], [0.813, 4.619, 21.54], [2.568, 0.483, 21.252], [2.566, 5.73, 21.246], [7.831, 9.585, 19.432], [9.568, 0.488, 21.244], [-0.613, 4.163, 17.33], [0.892, 5.612, 17.866], [6.068, 7.206, 22.637], [0.816, 0.805, 23.065], [5.628, 8.242, 14.301], [4.4, 0.434, 17.62], [0.813, 3.247, 23.015], [5.831, 4.47, 17.321], [0.833, 9.597, 19.258], [4.313, 3.248, 23.018], [7.498, 5.98, 16.984], [2.565, 3.204, 21.058], [6.148, 9.651, 17.538], [6.116, 3.07, 18.897], [7.815, 6.058, 23.071], [2.801, 9.499, 17.267], [1.86, 7.366, 14.717], [0.793, 7.088, 19.274], [0.718, 4.341, 19.47], [9.566, 8.461, 21.058], [6.067, 8.46, 21.054], [6.035, 8.226, 18.943], [9.567, 7.208, 22.643], [4.317, 6.057, 23.06], [4.315, 7.092, 19.259], [9.568, 3.212, 21.057], [7.82, 4.315, 19.298], [2.568, 7.203, 22.633], [2.567, 8.456, 21.05], [9.568, 1.955, 22.638], [6.069, 0.487, 21.247], [6.068, 1.953, 22.642], [2.569, 2.819, 18.92], [9.35, 9.669, 17.389], [7.818, 0.805, 23.064], [0.817, 9.87, 21.536], [2.567, 1.953, 22.643], [9.582, 8.304, 18.898], [4.39, 4.349, 19.432], [7.816, 8.5, 23.01], [2.518, 8.318, 18.974], [4.316, 8.498, 23.008], [7.819, 3.247, 23.012], [4.316, 4.615, 21.54], [6.068, 5.734, 21.248], [7.817, 4.622, 21.542], [2.552, 6.896, 17.455], [6.098, 1.752, 17.184], [7.763, 7.123, 18.68], [0.819, 8.498, 23.009], [4.318, 9.869, 21.536], [4.422, 1.841, 19.159], [7.749, 0.373, 17.724], [0.819, 6.057, 23.066], [8.109, 6.939, 15.371], [6.062, 3.208, 21.061], [9.852, 6.948, 17.237], [0.852, 0.396, 17.018], [7.038, 6.839, 12.913], [2.551, 4.347, 17.65], [7.85, 1.766, 19.152], [2.689, 9.558, 13.539], [9.123, 1.86, 16.774], [1.762, 5.345, 13.278], [7.874, 4.141, 15.816], [3.781, 8.109, 15.63], [5.401, 3.355, 15.194]]}, "notes_on_the_results": {"known_limit": "Where our DFT code holds a lanthanide's 4f shell in the core, it uses pslibrary's PAW files with an added f projector. That projector was set by agreement with VASP, so a repeat in VASP isn't wholly independent. "}, "run_times": ["melt and quench of 2 cells with the learned potential PET-MAD, 64 runs (154 atoms): 2,499 to 5,071 s each on 4 vCPUs (AMD EPYC, Intel Xeon).", "r²SCAN relaxation in our DFT code, 127 runs (154 atoms): 107 to 627 s each on 16 vCPUs (AMD EPYC, Intel Xeon).", "HSE06 single point in our DFT code, 4 runs (154 atoms): 523 to 857 s each on 16 vCPUs (AMD EPYC, Intel Xeon)."]}